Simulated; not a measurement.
{"formula": "MnInCr2O6", "space_group": "P1", "property": "Bader charges", "method": {"name": "r²SCAN+U (U = 1.7 eV on Mn and 1 eV on Cr), with Bader's analysis of the density", "program": "our DFT code", "known_error": "In our tests on over 100 crystals, our DFT code's and VASP's mean charges of an element differed by 0.01 e in the median, and by about 0.3 e at most, in perchlorates, where our DFT code's match a calculation with all the electrons."}, "notes": ["A Bader charge is not an oxidation state: in a salt it's usually smaller, and in an alloy it also counts how the atoms share the space.", "Our own script averages the atoms' charges, and gives any maximum of the density on a bond between two like atoms of a non-metal or metalloid to those atoms.", "The remaining notes are on the crystal's structure and ground state.", "In our tests on oxides, the gap in r²SCAN with a U missed measured ones by 0.5 eV on average, and was about as often too wide as too narrow.", "r²SCAN+U can choose the wrong magnetic order, or give one to a crystal that really has none."], "values": {"mean_charges_e": {"Mn": 1.83, "In": 1.96, "Cr": 1.88, "O": -1.26}, "mean_basin_volumes_Å3": {"Mn": 8.2, "In": 11.6, "Cr": 7.8, "O": 11.7}}, "structure": {"cell": {"a": 5.104, "b": 5.131, "c": 5.41, "alpha": 62.08, "beta": 63.43, "gamma": 61.38}, "sites": [["Mn", "1a", 0, 0, 0], ["In", "1a", 0.491, 0.4871, 0.5351], ["Cr", "1a", 0.2044, 0.2034, 0.3921], ["Cr", "1a", 0.6962, 0.6982, 0.908], ["O", "1a", 0.0674, 0.4019, 0.7084], ["O", "1a", 0.2999, 0.9269, 0.1764], ["O", "1a", 0.4313, 0.8316, 0.6691], ["O", "1a", 0.5749, 0.3242, 0.1839], ["O", "1a", 0.8312, 0.0683, 0.6983], ["O", "1a", 0.9254, 0.5991, 0.182]], "relaxed_in": "r²SCAN+U (U = 1.7 eV on Mn and 1 eV on Cr)", "starting_structure": "a calculated one from the Alexandria database"}, "ground_state": {"method": "r²SCAN+U", "program": "our DFT code", "energy_above_hull_meV_per_atom": 69, "magnetic_order": "antiferromagnetic"}, "run_times": {"this_property": ["Our DFT code, r²SCAN+U single point with Bader charges (20 atoms, 192 k-points, spin-polarised): 47 s on 16 vCPUs (AMD EPYC)."]}}